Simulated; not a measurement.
{"formula": "Ca5Si2As6", "space_group": "Pbam", "property": "electric field gradients and quadrupole couplings", "method": {"name": "r²SCAN", "program": "dft", "known_error": "In our tests on 74 crystals, 83 quadrupole couplings of various elements lay typically 10% from the measured ones, and within 25% four times in five, though small ones can be far off."}, "notes": ["The gradients are for atoms at rest. Vzz is the tensor's principal value of largest size. A coupling is the size of eQVzz/h, for the isotope's tabulated quadrupole moment Q (Stone, IAEA, INDC(NDS)-0833, 2021). A site's number counts its element's sites in the structure's order."], "caution": "Some of these results are doubtful; see the notes after them.", "structure": {"cell": {"a": 11.643, "b": 13.395, "c": 3.961}, "sites": [["Ca", "2a", 0, 0, 0], ["Ca", "4g", 0.1218, 0.2362, 0], ["Ca", "4g", 0.126, 0.5666, 0], ["Si", "4h", 0.22, 0.8981, 0.5], ["As", "4g", 0.1377, 0.8117, 0], ["As", "4h", 0.0794, 0.3897, 0.5], ["As", "4h", 0.1749, 0.0711, 0.5]], "relaxed_in": "r²SCAN", "starting_structure": "a guess, made by putting other elements into another crystal's structure, and relaxing or resizing it with learned potentials"}, "values": {"sites": {"Ca1": {"Vzz_1e21_V_per_m2": -0.64, "asymmetry": 0.4, "isotope": "43Ca", "quadrupole_coupling_size_MHz": 0.627, "highest_NQR_line_MHz": 0.132}, "Ca2": {"Vzz_1e21_V_per_m2": 0.9, "asymmetry": 0.91, "isotope": "43Ca", "quadrupole_coupling_size_MHz": 0.889, "highest_NQR_line_MHz": 0.174}, "Ca3": {"Vzz_1e21_V_per_m2": 1.05, "asymmetry": 0.53, "isotope": "43Ca", "quadrupole_coupling_size_MHz": 1.04, "highest_NQR_line_MHz": 0.215}, "Si": {"Vzz_1e21_V_per_m2": -1.27, "asymmetry": 0.81}, "As1": {"Vzz_1e21_V_per_m2": -22.6, "asymmetry": 0.68, "Vzz_axis": "at 88° to its shortest bond (to Si)", "isotope": "75As", "quadrupole_coupling_size_MHz": 170, "highest_NQR_line_MHz": 91.4}, "As2": {"Vzz_1e21_V_per_m2": 18.6, "asymmetry": 0.11, "Vzz_axis": "along a (towards a neighbouring Si)", "isotope": "75As", "quadrupole_coupling_size_MHz": 140, "highest_NQR_line_MHz": 70.2}, "As3": {"Vzz_1e21_V_per_m2": 18.7, "asymmetry": 0.18, "Vzz_axis": "towards a neighbouring Si", "isotope": "75As", "quadrupole_coupling_size_MHz": 141, "highest_NQR_line_MHz": 70.8}}}, "ground_state": {"method": "r²SCAN", "program": "dft", "energy_above_hull_meV_per_atom": 26, "magnetic_order": "none"}, "notes_on_the_results": {"notes": ["By Löwdin's projections, As1's p orbital along the axis of Vzz holds 1.55 electrons, and the two across it 1.16 each on average; As2's p orbital along the axis of Vzz holds 1.13 electrons, and the two across it 1.48 each on average; As3's p orbital along the axis of Vzz holds 1.14 electrons, and the two across it 1.49 each on average. These counts move charge from anions to cations, so they compare only between sites with like neighbours, and to about 0.03 electron. In our tests such counts followed large changes of a gradient, but not always those of about 10%.", "Where the asymmetry is near 1, Vzz's sign and axis say little.", "The remaining notes are on the crystal's structure and ground state.", "In r²SCAN, a gap as narrow as this crystal's is often half the real one, or less."]}, "run_times": {"this_property": ["r²SCAN single point with electric field gradients (26 atoms, 84 k-points): 16 s on 16 vCPUs (AMD EPYC).", "r²SCAN single point (26 atoms, 84 k-points): 29 s on 16 vCPUs (AMD EPYC).", "Together these used 12 vCPU-minutes."]}}